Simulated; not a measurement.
{"formula": "Li4Np3VSe8", "space_group": "R-3m", "property": "magnetic ground state among collinear orders", "method": {"name": "r²SCAN", "program": "dft", "known_error": "On compounds of Ce, Yb and the actinides in our tests, it told rightly whether a magnet has a net moment or is an antiferromagnet in 29 of 41, and gave moments to 30 of 43 that have no magnetic order."}, "notes": ["The moments are spins alone, and a site's is that within a sphere whose radius is about 0.4 of its atom's shortest bond.", "A label such as Se1 counts that element's sites, in the structure's order.", "The values with spin–orbit coupling rest on a further run, with no atom moved and the spins started along c. All the others leave it out. A small change in an actinide's spin doesn't show that the coupling matters little.", "The polarisation is averaged over about 0.1 eV.", "A partly filled 5f shell has several states in r²SCAN, and a calculation can end in one that is up to 0.1 eV per atom above the lowest, with another gap and another ranking of the magnetic orders.", "The moments on neptunium are the spins alone, without the orbital moment, which opposes the spin and is usually as large or larger. The real moments on neptunium, and their order, may be quite different, or they may vanish.", "Without a U, r²SCAN can turn an insulating sulfide or selenide with moments into a metal, as r²SCAN did GaV₄S₈ in our tests, though most such metals had no gap in HSE06 either.", "r²SCAN can give a metal moments that are too large, or that the real one lacks, and can choose the wrong order."], "caution": "Some of these results are doubtful; see the notes after them.", "values": {"magnetic_order": "ferromagnetic", "kind_of_order_is_decided_in_this_method": false, "net_moment_μB_per_formula_unit": 14.0, "magnetisation_T": 0.44, "site_moments_μB": {"Np": 3.55, "V": 2.5, "Se1": -0.07, "Se2": -0.06}, "spin_polarisation_at_fermi_level_percent": 100, "whole_band_gap_of_the_insulating_spin_eV": 2.65, "with_spin_orbit": {"sizes_of_spin_moments_μB": {"Np": 3.39, "V": 2.52}, "net_spin_moment_μB_per_formula_unit": 13.62}, "without_it_on_the_same_k_points": {"sizes_of_spin_moments_μB": {"Np": 3.55, "V": 2.49}, "net_spin_moment_μB_per_formula_unit": 14.0}, "list_of_orders": [{"order": "parallel spins", "energy_meV_per_magnetic_atom": 0}, {"order": "spins opposed in none of the Np–Np pairs at 4.04 Å, none of the Np–V pairs at 4.04 Å and half of the Np–Np pairs at 6.93 Å", "energy_meV_per_magnetic_atom": 0.1}, {"order": "Np opposed to V (spins opposed in none of the Np–Np pairs at 4.04 Å, all of the Np–V pairs at 4.04 Å and none of the Np–Np pairs at 6.93 Å)", "energy_meV_per_magnetic_atom": 27}]}, "structure": {"cell": {"a": 8.072, "c": 19.574}, "sites": [["Li", "3a", 0, 0, 0], ["Li", "9e", 0.5, 0, 0], ["Np", "9d", 0.5, 0, 0.5], ["V", "3b", 0, 0, 0.5], ["Se", "6c", 0, 0, 0.2538], ["Se", "18h", 0.1589, 0.8411, 0.5828]], "relaxed_in": "r²SCAN", "starting_structure": "a calculated one from the Alexandria database"}, "ground_state": {"method": "r²SCAN", "program": "dft", "energy_above_hull_meV_per_atom": 22}, "notes_on_the_results": {"notes": ["By their coarse meshes of k-points, the list's energies can be several meV off.", "The magnetic order is undecided, since the lowest states are too close to rank with confidence. One of them has opposed spins and no net moment, and the values are for another.", "This is the lowest state found from nine collinear starts. The list's distances and energies, per Np or V atom, are from rougher runs with fewer k-points, on the structure relaxed from parallel spins. With the full k-points, and relaxed only where that promised a gain, the best other state lies within 0.1 meV per Np or V atom of it. The best other state turns over less often than the simplest orders do, as with two layers up and two down, or unevenly, as with one spin in four. Against parallel spins, the lowest of the simplest lies at +28 meV per Np or V atom with the full k-points. The list leaves out further states, from +29 up.", "The ground state's Fermi level lies about 0.3 eV below a gap of about 0.8 eV, with 1 hole between them for every 16 atoms. It is a half-metal, with its gap in the minority spin. r²SCAN puts the filled 5f levels of neptunium too high and the empty ones too low, which can close a gap, and then makes its magnetic order and spin polarisation unreliable."]}}